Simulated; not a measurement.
{"series": "Conductors on both sides of 1 atomic plane of TiN(001)", "what_changes": "the conductor, and with it the match of the lattices", "about": "These values are gathered from the members' own records, and the series may have further members that aren't given here. A pair of members is compared in the methods that have both. The methods disagree on it if two put it in opposite orders, each by more than any stated margin, and it's otherwise too close to tell if one is within that margin. Signs are counted likewise. A percentage is null where the mean size is within the margin. Agreement between methods doesn't show that they're right.", "quantities": [{"quantity": "the specific resistance at 300 K, in fΩ m²", "methods_and_checks": [{"for": ["Cu(111)", "Al-terminated CuAl2(110)", "Al3Sc(111)", "Ir(111)", "Mo(110)", "MoSi2(110)", "Rh(111)", "Ru(0001)", "W(110)"], "about": "Landauer transmission at zero bias between perfect leads, by plane-wave DFT, with every method on one structure. The value is 1/G − (1/G₁ + 1/G₂)/2, where G₁ and G₂ are the ballistic conductances of the two leads alone. This method missed its lab check. On sharp joins of 27 pairs of elemental metals, the main method differed from the resistances measured in cold, mostly sputtered multilayers by a factor of 1.8 on average, with 16 too high, and several off by over threefold. A magnet counted by a quarter of the sum of its two spins' resistances. Without the 4 pairs that mix most in those samples the mean factor was 1.6. Where two pairs' measurements differ by over 75%, it ordered them rightly 83% of the time. Through a layer of h-BN it was many orders of magnitude under the one measurement, whose transferred sheet may not have been in clean contact. We found no usable measurement for a conducting liner, a residue or a compound's join."}, {"for": ["Co(0001)"], "about": "Landauer transmission at zero bias between perfect leads, by plane-wave DFT, with every method on one structure. The value is 1/G − (1/G₁ + 1/G₂)/2, where G₁ and G₂ are the ballistic conductances of the two leads alone. In a magnet each spin's resistance is found alone, and the two are combined in parallel. This method missed its lab check. On sharp joins of 27 pairs of elemental metals, the main method differed from the resistances measured in cold, mostly sputtered multilayers by a factor of 1.8 on average, with 16 too high, and several off by over threefold. A magnet counted by a quarter of the sum of its two spins' resistances. Without the 4 pairs that mix most in those samples the mean factor was 1.6. Where two pairs' measurements differ by over 75%, it ordered them rightly 83% of the time. Through a layer of h-BN it was many orders of magnitude under the one measurement, whose transferred sheet may not have been in clean contact. We found no usable measurement for a conducting liner, a residue or a compound's join."}], "members": [{"member": "Cu(111)", "note": "5:3:5 cells of Cu:TiN:Cu, with their closest rows of metal atoms 14° apart and strains of up to 2.3%. Other forms, in r²SCAN: 0.911 (0.02 J/m² higher).", "r²SCAN": 0.858, "PBEsol": 0.84, "LAK": 0.889}, {"member": "Al-terminated CuAl2(110)", "note": "5:12:5 cells of CuAl2:TiN:CuAl2, with their closest rows of metal atoms 16° apart and strains of up to 2.8%. The given form has 3 atoms added to each lead's perfect face. That takes diffusion, so a real interface needn't reach it. The lower CuAl2 is Al-terminated as cut and when bare, but here its first layer is 7 Al + 2 Cu. The upper CuAl2 is Al-terminated as cut and when bare, but here its first layer is 7 Al + 2 Cu. In r²SCAN, PBEsol and LAK: a crystal's potential in the slab strays from its bulk's by over 0.15 eV somewhere, so the slab may be too short.", "r²SCAN": 1.94, "PBEsol": 1.79, "LAK": 2.01}, {"member": "Al3Sc(111)", "note": "3:10:3 cells of Al3Sc:TiN:Al3Sc, with their closest rows of metal atoms 0° apart and strains of up to 2.3%. Other forms, in r²SCAN: 1.71 (0.02 J/m² higher).", "r²SCAN": 1.72, "PBEsol": 1.67, "LAK": 1.78}, {"member": "Co(0001)"}, {"member": "Ir(111)", "note": "16:11:16 cells of Ir:TiN:Ir, with their closest rows of metal atoms 4° apart and strains of up to 2.4%. Other forms, in r²SCAN: 1.26 (0.03 J/m² higher).", "r²SCAN": 1.36, "PBEsol": 1.27, "LAK": 1.45}, {"member": "Mo(110)", "note": "7:5:7 cells of Mo:TiN:Mo, with their closest rows of metal atoms 9° apart and strains of up to 2.6%. The TiN is partly rebuilt, with its atoms 0.5 Å from its crystal's sites on average, and up to 1.5 Å. Other forms, in r²SCAN: 1.26 (0.02 J/m² higher).", "r²SCAN": 1.31, "PBEsol": 1.21, "LAK": 1.45}, {"member": "MoSi2(110)", "note": "6:12:6 cells of MoSi2:TiN:MoSi2, with their closest rows of metal or Si atoms 3° apart and strains of up to 2.5%. The TiN is buckled or distorted, with its atoms 0.4 Å from its crystal's sites on average, and up to 0.8 Å. In r²SCAN, PBEsol and LAK: a crystal has few channels. Other forms, in r²SCAN: 12.1 (0.01 J/m² higher).", "r²SCAN": 15.1, "PBEsol": 13.5, "LAK": 17.8}, {"member": "Rh(111)", "note": "16:11:16 cells of Rh:TiN:Rh, with their closest rows of metal atoms 4° apart and strains of up to 1.6%.", "r²SCAN": 0.859, "PBEsol": 0.792, "LAK": 0.934}, {"member": "Ru(0001)", "note": "16:11:16 cells of Ru:TiN:Ru, with their closest rows of metal atoms 4° apart and strains of up to 2.1%. The TiN is partly rebuilt, with its atoms 0.4 Å from its crystal's sites on average, and up to 1.5 Å.", "r²SCAN": 1.41, "PBEsol": 1.34, "LAK": 1.49}, {"member": "W(110)", "note": "15:12:15 cells of W:TiN:W, with their closest rows of metal atoms 8° apart and strains of up to 2.2%. The TiN is partly rebuilt, with its atoms 1.2 Å from its crystal's sites on average, and up to 2.6 Å. Other forms, in r²SCAN: 2.01 (0.03 J/m² higher).", "r²SCAN": 2.05, "PBEsol": 1.9, "LAK": 2.18, "PBEsol+SOC": 2.12}]}, {"quantity": "the work of adhesion (the least, where several interfaces were parted), in J/m²", "methods_and_checks": ["Plane-wave DFT, at 0 K, with the other methods as single points. Works of adhesion missed our lab check, on 12 similar pairs, nearly all with Cu. Clean cells at 0 K differed from the measurements, most of which were made hot, by 99% of their size on average (10 too high)."], "members": [{"member": "Cu(111)", "note": "5:3:5 cells of Cu:TiN:Cu, with their closest rows of metal atoms 14° apart and strains of up to 2.3%.", "r²SCAN": 1.67, "PBEsol": 1.84, "RPBE": 1.1}, {"member": "Al-terminated CuAl2(110)", "note": "5:12:5 cells of CuAl2:TiN:CuAl2, with their closest rows of metal atoms 16° apart and strains of up to 2.8%. The given form has 3 atoms added to each lead's perfect face. That takes diffusion, so a real interface needn't reach it. The lower CuAl2 is Al-terminated as cut and when bare, but here its first layer is 7 Al + 2 Cu. The upper CuAl2 is Al-terminated as cut and when bare, but here its first layer is 7 Al + 2 Cu.", "r²SCAN": 1.6, "PBEsol": 1.78, "RPBE": 1.16}, {"member": "Al3Sc(111)", "note": "3:10:3 cells of Al3Sc:TiN:Al3Sc, with their closest rows of metal atoms 0° apart and strains of up to 2.3%.", "r²SCAN": 1.65, "PBEsol": 1.81, "RPBE": 1.24}, {"member": "Co(0001)"}, {"member": "Ir(111)", "note": "16:11:16 cells of Ir:TiN:Ir, with their closest rows of metal atoms 4° apart and strains of up to 2.4%.", "r²SCAN": 2.27, "PBEsol": 2.51, "RPBE": 1.62}, {"member": "Mo(110)", "note": "7:5:7 cells of Mo:TiN:Mo, with their closest rows of metal atoms 9° apart and strains of up to 2.6%. The TiN is partly rebuilt, with its atoms 0.5 Å from its crystal's sites on average, and up to 1.5 Å.", "r²SCAN": 2.89, "PBEsol": 3.17, "RPBE": 2.36}, {"member": "MoSi2(110)", "note": "6:12:6 cells of MoSi2:TiN:MoSi2, with their closest rows of metal or Si atoms 3° apart and strains of up to 2.5%. The TiN is buckled or distorted, with its atoms 0.4 Å from its crystal's sites on average, and up to 0.8 Å.", "r²SCAN": 1.82, "PBEsol": 2.16, "RPBE": 1.38}, {"member": "Rh(111)", "note": "16:11:16 cells of Rh:TiN:Rh, with their closest rows of metal atoms 4° apart and strains of up to 1.6%.", "r²SCAN": 2.24, "PBEsol": 2.5, "RPBE": 1.59}, {"member": "Ru(0001)", "note": "16:11:16 cells of Ru:TiN:Ru, with their closest rows of metal atoms 4° apart and strains of up to 2.1%. The TiN is partly rebuilt, with its atoms 0.4 Å from its crystal's sites on average, and up to 1.5 Å.", "r²SCAN": 2.41, "PBEsol": 2.75, "RPBE": 1.83}, {"member": "W(110)", "note": "15:12:15 cells of W:TiN:W, with their closest rows of metal atoms 8° apart and strains of up to 2.2%. The TiN is partly rebuilt, with its atoms 1.2 Å from its crystal's sites on average, and up to 2.6 Å.", "r²SCAN": 4.21, "PBEsol": 4.56, "RPBE": 3.51}]}]}